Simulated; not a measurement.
{"formula": "ThCr4Al8", "space_group": "I4/mmm", "property": "magnetic moments under pressure", "method": {"name": "r²SCAN, from cells of slightly less and more volume with the shape and atoms relaxed, at 0 K", "program": "dft", "known_error": "In our tests of r²SCAN on three strongly magnetic metals, the net moment's fall with pressure was within 12% of the measured one in two of them, but three times too small in YFe₂, and in 29 crystals whose d ln m/d ln V was 1 or more, another meta-GGA found no magnetic order in half, and typically differed by a factor of two in the rest."}, "notes": ["The values leave out spin–orbit coupling.", "The remaining notes are on the crystal's structure and ground state.", "r²SCAN puts the magnetic metals Cr, Fe and Co too low in energy beside many of their compounds, so one that has been made can seem unstable, most of all where that element is among its competing phases.", "r²SCAN can give a metal moments that are too large, or that the real one lacks, and can choose the wrong order."], "structure": {"cell": {"a": 9.096, "c": 5.186}, "sites": [["Th", "2a", 0, 0, 0], ["Cr", "8f", 0.25, 0.25, 0.25], ["Al", "8i", 0.3529, 0, 0], ["Al", "8j", 0.2753, 0.5, 0]], "relaxed_in": "r²SCAN", "starting_structure": "a calculated one from the Materials Project"}, "values": {"log_moment_slope_with_log_volume": 1.19, "hydrostatic_bulk_modulus_GPa": 98.0}, "ground_state": {"method": "r²SCAN", "program": "dft", "energy_above_hull_meV_per_atom": 6, "magnetic_order": "antiferromagnetic"}, "notes_on_the_results": {"notes": ["With 2% less and more volume (steps of 0.02 in ln V), and the shape and atoms relaxed, in the same magnetic order, the pressure changes by +2.04 and −1.88 GPa, which is a bulk modulus of 98.0 GPa. Each 1% of volume changes a by 0.30% and c by 0.39%.", "The integral of the spin density's size, which is 1.15 μB per atom, changes by −2.44% when squeezed and by +2.32% when stretched, so d ln m/d ln V is 1.19."]}, "run_times": {"this_property": ["r²SCAN relaxation in a fixed cell, 5 runs (26 atoms, 250 k-points, spin-polarised): from 30 s (1 step) to 51 s (3 steps) on 16 vCPUs (AMD EPYC), summing to 3.6 min."]}}